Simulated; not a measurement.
{"formula": "La3CuGaSe7", "space_group": "P6_3", "property": "relaxed structure and formation energy", "method": {"name": "r²SCAN+rVV10", "program": "dft"}, "notes": ["A learned potential took the relaxation's first steps, and DFT finished it. No distortion of lower symmetry was looked for, except any that an order of spins or orbitals brings, so the crystal may be unstable against one.", "The hull is built from a list of measured and predicted phases of these elements, in the same method. Most of those were relaxed by a learned potential and then loosely by DFT, which in a few left the potential's cell as it was.", "In our tests the cohesive energies of 22 transition metals missed by 0.4 eV per atom on average, and a compound carries its elements' errors in proportion.", "The states at the Fermi level are averaged over about 0.1 eV.", "A label such as Se1 counts that element's sites, in the structure's order.", "Our list of phases has no other structure of this formula, so none was compared.", "The relaxed crystal is itself among the listed phases, one from the Materials Project."], "structure": {"cell": {"a": 10.644, "c": 6.172}, "sites": [["La", "6c", 0.1383, 0.3662, 0], ["Cu", "2a", 0, 0, 0.4756], ["Ga", "2b", "1/3", "2/3", 0.5867], ["Se", "2b", "1/3", "2/3", 0.2049], ["Se", "6c", 0.0932, 0.5759, 0.7322], ["Se", "6c", 0.0954, 0.2522, 0.4868]], "relaxed_in": "r²SCAN+rVV10", "before_relaxation": {"source": "a calculated one from the Materials Project", "space_group": "P6_3", "cell": {"a": 10.627, "c": 6.376}, "sites": [["La", "6c", 0.1474, 0.3691, 0], ["Cu", "2a", 0, 0, 0.4376], ["Ga", "2b", "1/3", "2/3", 0.5856], ["Se", "2b", "1/3", "2/3", 0.2099], ["Se", "6c", 0.0902, 0.5702, 0.7324], ["Se", "6c", 0.1035, 0.2548, 0.462]]}}, "values": {"formation_energy_eV_per_atom": -1.658, "energy_above_hull_meV_per_atom": 23, "cohesive_energy_eV_per_atom": 4.89, "band_gap_eV": 0.0, "states_at_fermi_level_per_eV_per_atom": 0.47, "unenhanced_sommerfeld_coefficient_mJ_per_K2_per_mol_of_atoms": 1.12, "density_g_per_cm3": 6.05, "volume_Å3_per_atom": 25.23, "magnetic_order": "none", "dimensions_of_bonding": 3, "is_polar": true, "nearest_neighbours_Å": {"Cu–Se": 2.35, "Ga–Se": 2.36, "La–Se": 3.0}, "neighbours": {"La": "8 Se at 3.00 to 3.34 Å and 1 Cu at 3.41 Å", "Cu": "3 Se at 2.35 Å, 2 Cu at 3.09 Å and 3 La at 3.41 Å [CuSe₃ trigonal plane]", "Ga": "4 Se (1 at 2.36 and 3 at 2.41 Å) [GaSe₄ tetrahedron]", "Se1": "1 Ga at 2.36 Å and 3 La at 3.08 Å", "Se2": "1 Ga at 2.41 Å and 3 La (1 at 3.00, 1 at 3.11 and 1 at 3.17 Å)", "Se3": "1 Cu at 2.35 Å and 4 La (2 at 3.02, 1 at 3.19 and 1 at 3.34 Å)"}, "shortest_distances_of_other_pairs_Å": {"La–Ga": 3.8}, "lowest_mixture_of_other_formulas": [{"formula": "La2Se3", "space_group": "Pnma", "share_of_atoms": 0.365, "formation_energy_eV_per_atom": -2.356, "structure_is_by_analogy": true}, {"formula": "CuGaSe2", "space_group": "I-42d", "share_of_atoms": 0.333, "formation_energy_eV_per_atom": -0.561, "structure_is_from": "the Materials Project"}, {"formula": "La10Se19", "space_group": "P4_2/n", "share_of_atoms": 0.302, "formation_energy_eV_per_atom": -2.102, "structure_is_from": "the Materials Project"}], "energy_above_that_mixture_meV_per_atom": 23}, "notes_on_the_results": {"notes": ["Through its 8 Se, La shares faces with 2 La, edges with 4 La, 1 Cu and 1 Ga, and corners with 6 La, 2 Cu and 2 Ga. Through its 3 Se, Cu shares edges with 3 La, and corners with 6 La. Through its 4 Se, Ga shares edges with 3 La, and corners with 6 La.", "The formation energy is relative to double hcp La, fcc Cu, α-Ga and trigonal Se.", "No lower state came from starting with parallel or opposed spins.", "Its Fermi level lies about 0.3 eV below a gap of about 1.9 eV, with 2 holes between them for every 24 atoms."], "on_the_method": {"known_error": "On compounds with a large volume per atom in our tests, it missed measured formation enthalpies by 0.06 eV per atom and volumes by 1.7% on average. Its competing phases and elements may have used any of our builds. Put on one zero, their energies agreed within 0.13 meV per atom in nine of ten, but about one magnetic run in fifty ended in another state."}}, "run_times": {"relaxation_and_ground_state": ["The learned potential PET-MAD, first guess at the structure, which DFT may not use (24 atoms): 23 s on 4 vCPUs (Intel Xeon).", "r²SCAN+rVV10 single point, 9 runs: from 16 s (24 atoms, 96 k-points, light settings) to 2.1 min (48 atoms, 48 k-points, spin-polarised, light settings) on 16 vCPUs (AMD EPYC), summing to 5.5 min.", "r²SCAN+rVV10 relaxation (24 atoms, 96 k-points, 6 steps): 44 s on 16 vCPUs (AMD EPYC).", "r²SCAN+rVV10 single point with band energies (24 atoms, 112 k-points, bands at 86 k-points): 79 s on 16 vCPUs (AMD EPYC).", "Together these used 2.0 vCPU-hours."]}}